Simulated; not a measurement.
{"formula": "Fe2VSn", "space_group": "Fm-3m", "property": "surface energy and work function", "of": {"face": "(1 0 0)", "termination": "half a plane of Fe, with VSn at 1.48 Å beneath it as cut"}, "method": {"name": "r²SCAN on a slab", "program": "dft"}, "notes": ["The cut leaves half of one plane on each side, and a face that ends in a whole plane can have very different values.", "The cut breaks 21.6 Fe–Fe (2.97 to 3.05 Å), 21.6 Fe–Sn (2.61 Å), 21.6 Fe–V (2.61 Å) and 10.8 V–Sn (2.97 Å) bonds per nm², for the two new faces together.", "The slab is bare and stoichiometric. A learned potential (PET-OMat) chose its cut and starting positions, from which r²SCAN relaxed it.", "The values leave out spin–orbit coupling.", "The remaining notes are on the crystal's structure and ground state.", "r²SCAN puts the magnetic metals Cr, Fe and Co too low in energy beside many of their compounds, so one that has been made can seem unstable, most of all where that element is among its competing phases. r²SCAN puts grey tin, the reference for Sn, about 0.1 eV per atom too far below white tin, the metal (against the real difference in Mehl et al., arXiv:2010.07168). So a metal's formation energy can be about 0.1 eV too high for each Sn atom, as our fit to measured intermetallics also finds, with a wide scatter. That changes its energy above the hull only where elemental Sn is a competing phase.", "r²SCAN can give a metal moments that are too large, or that the real one lacks, and can choose the wrong order."], "caution": "Some of these results are doubtful; see the notes after them.", "values": {"surface_energy_J_per_m2": null, "work_function_eV": null}, "structure": {"cell": {"a": 6.038}, "sites": [["Fe", "8c", 0.25, 0.25, 0.25], ["V", "4a", 0, 0, 0], ["Sn", "4b", 0.5, 0.5, 0.5]], "relaxed_in": "r²SCAN", "starting_structure": "a measured one from the Crystallography Open Database", "slab": {"atoms": 32, "thickness_A": 11.9, "surface_cell": {"a": 4.31, "b": 8.61, "gamma": 90.0}}}, "ground_state": {"method": "r²SCAN", "program": "dft", "energy_above_hull_meV_per_atom": 142, "magnetic_order": "antiferromagnetic"}, "notes_on_the_results": {"notes": ["The slab, or the cell that it's set against, may not have kept the crystal's state of spins and orbitals. So its figures are unreliable, and none is given as a value.", "The remaining notes are on the crystal's structure and ground state.", "In its magnetic order, a distortion strains the crystal by up to 1.8%, which is averaged out in the structure that is given."], "on_the_method": {"known_error": "None applies, since it gives no value."}}, "run_times": {"this_property": ["The learned potential PET-OMat, first guess at the structure, which DFT may not use (8 atoms): 6 s on 4 vCPUs (AMD EPYC).", "The learned potential PET-OMat, screening and relaxations of candidate slabs, 3 runs (at most 96 atoms): from 37 s (1 face) to 2.5 min (8 faces) on 16 vCPUs (Intel Xeon), summing to 4.0 min.", "r²SCAN relaxation in a fixed cell, 4 runs (spin-polarised, cell with vacuum): from 63 s (24 atoms, 63 k-points, 6 steps) to 7.3 min (48 atoms, 25 k-points, 7 steps) on 16 vCPUs (Intel Xeon), summing to 14 min.", "r²SCAN single point, 8 runs (spin-polarised): from 41 s (8 atoms, 2,080 k-points) to 4.4 min (48 atoms, 56 k-points, cell with vacuum) on 16 vCPUs (Intel Xeon), summing to 15 min.", "Together these used 8.8 vCPU-hours.", "These runs were for 4 cuts of its faces together."]}}